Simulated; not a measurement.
{"formula": "La2Ce2C2Br5", "space_group": "C2/m", "property": "relaxed structure and formation energy", "method": {"name": "r²SCAN+rVV10", "program": "dft", "known_error": "On compounds with a large volume per atom in our tests, it missed measured formation enthalpies by 0.06 eV per atom and volumes by 1.7% on average. Its competing phases and elements may have used any of our builds. Put on one zero, their energies agreed within 0.13 meV per atom in nine of ten, but about one magnetic run in fifty ended in another state."}, "notes": ["The states at the Fermi level are averaged over about 0.1 eV.", "A label such as Br1 counts that element's sites, in the structure's order.", "The crystal's structure is within 0.1 Å of space group Immm.", "Our list of phases has no other structure of this formula, so none was compared.", "r²SCAN leaves the 4f electron of trivalent Ce at the Fermi level, which can make an insulator a metal. A partly filled 4f shell has several states in r²SCAN, and a calculation can end in one that is up to 0.1 eV per atom above the lowest.", "Without a U, r²SCAN+rVV10 can turn an insulating oxide or halide with moments into a metal.", "r²SCAN+rVV10 can give a metal moments that are too large, or that the real one lacks, and can choose the wrong order.", "The moment on Ce is the spin alone, without the orbital moment, which opposes the spin and is usually larger."], "caution": "Some of these results are doubtful; see the notes after them.", "values": {"formation_energy_eV_per_atom": -1.65, "energy_above_hull_meV_per_atom": 2, "cohesive_energy_eV_per_atom": 5.28, "band_gap_eV": 0.0, "states_at_fermi_level_per_eV_per_atom": 0.2, "unenhanced_sommerfeld_coefficient_mJ_per_K2_per_mol_of_atoms": 0.46, "density_g_per_cm3": 5.58, "volume_Å3_per_atom": 26.55, "magnetic_order": "antiferromagnetic", "kind_of_order_is_decided_in_this_method": false, "net_moment_μB_per_formula_unit": 0.0, "dimensions_of_bonding": 3, "is_polar": false, "nearest_neighbours_Å": {"C–C": 1.42, "La–C": 2.33, "Ce–C": 2.66, "Ce–Br": 3.04}, "neighbours": {"La": "1 C at 2.33 Å, 6 Br (4 at 3.06, 1 at 3.47 and 1 at 3.48 Å), 2 La at 3.95 Å and 4 Ce (2 at 3.96 and 2 at 4.00 Å)", "Ce": "4 C (2 at 2.66 and 2 at 2.68 Å), 4 Br (1 at 3.04, 1 at 3.06 and 2 at 3.15 Å) and 1 Ce at 3.32 Å", "C": "1 C at 1.42 Å, 1 La at 2.33 Å and 4 Ce (2 at 2.66 and 2 at 2.68 Å)", "Br1": "4 Ce at 3.15 Å", "Br2": "1 Ce at 3.06 Å and 3 La (2 at 3.06 and 1 at 3.47 Å)", "Br3": "1 Ce at 3.04 Å and 3 La (2 at 3.06 and 1 at 3.48 Å)"}, "lowest_mixture_of_other_formulas": [{"formula": "Ce4C2Br5", "space_group": "Immm", "share_of_atoms": 0.5, "formation_energy_eV_per_atom": -1.605, "structure_is_from": "the Materials Project"}, {"formula": "La4C2Br5", "space_group": "Immm", "share_of_atoms": 0.5, "formation_energy_eV_per_atom": -1.7, "structure_is_from": "the Materials Project"}], "energy_above_that_mixture_meV_per_atom": 2}, "structure": {"cell": {"a": 19.742, "b": 3.949, "c": 8.222, "beta": 114.31}, "sites": [["La", "4i", 0.1688, 0, 0.669], ["Ce", "4i", 0.5009, 0, 0.7026], ["C", "4i", 0.0394, 0, 0.54], ["Br", "2a", 0, 0, 0], ["Br", "4i", 0.3351, 0, 0.6192], ["Br", "4i", 0.3347, 0, 0.0498]], "relaxed_in": "r²SCAN+rVV10", "before_relaxation": {"source": "a calculated one from the Open Quantum Materials Database", "space_group": "C2/m", "cell": {"a": 19.726, "b": 4.019, "c": 8.441, "beta": 105.49}, "sites": [["La", "4i", 0.1576, 0, 0.6044], ["Ce", "4i", 0.4997, 0, 0.7036], ["C", "4i", 0.0371, 0, 0.5237], ["Br", "2a", 0, 0, 0], ["Br", "4i", 0.3332, 0, 0.6663], ["Br", "4i", 0.3399, 0, 0.1287]]}}, "notes_on_the_results": {"notes": ["DFT reaches this structure both by itself and after a learned potential has taken the relaxation's first steps. No distortion of lower symmetry was looked for, except any that an order of spins or orbitals brings, so the crystal may be unstable against one.", "The hull is built from a list of measured and predicted phases of these elements, in the same method. Most of those were relaxed by a learned potential and then loosely by DFT, which in a few left the potential's cell as it was. Where a further search of such a phase's structure and magnetic order ended lower and lowers the hull, that result counts.", "The crystal's relaxation moved far from the starting structure.", "Through its 1 C and 6 Br, La shares edges with 6 La and 4 Ce, and corners with 2 Ce. Through its 4 C and 4 Br, Ce shares faces with 3 Ce, edges with 4 La and 3 Ce, and corners with 2 La and 2 Ce.", "The strongest bonds, judged by their lengths, form a three-dimensional network, which would be layers without the La–Br bonds of 3.47 Å or more.", "The formation energy is relative to double hcp La, fcc Ce, graphite and solid Br₂.", "The magnetic order is undecided, since the lowest states are too close to rank with confidence.", "Its electrons could fill whole bands, but these overlap the next by at least 0.79 eV."]}, "run_times": {"relaxation_and_ground_state": ["The learned potential PET-MAD, first guess at the structure, which DFT may not use (11 atoms): 11 s on 4 vCPUs (AMD EPYC).", "r²SCAN+rVV10 single point, 2 runs (11 atoms, 36 k-points, spin-polarised): 3.5 to 4.7 min each on 4 vCPUs (Intel Xeon).", "r²SCAN+rVV10 single point, 15 runs (spin-polarised): from 19 s (11 atoms, 108 k-points, light settings) to 5.4 min (22 atoms, 240 k-points) on 16 vCPUs, summing to 23 min.", "r²SCAN+rVV10 relaxation, 7 runs (spin-polarised): from 38 s (11 atoms, 60 k-points, 2 steps) to 17 min (22 atoms, 80 k-points, 10 steps) on 16 vCPUs, summing to 48 min.", "r²SCAN+rVV10 single point (11 atoms, 96 k-points, light settings): 22 s on 4 vCPUs (Intel Xeon).", "r²SCAN+rVV10 single point, 6 runs (22 atoms, spin-polarised, light settings): from 20 s to 47 s (both of those: 48 k-points) on 16 vCPUs, summing to 2.9 min.", "r²SCAN+rVV10 relaxation, 3 runs (22 atoms, spin-polarised): from 2.9 min (80 k-points, 7 steps) to 4.3 min (80 k-points, 5 steps) on 16 vCPUs, summing to 10 min.", "r²SCAN+rVV10 single point with band energies (22 atoms, 240 k-points, bands at 147 k-points, spin-polarised): 7.7 min on 16 vCPUs (Intel Xeon).", "Together these used 25 vCPU-hours."]}}